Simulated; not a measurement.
{"formula": "Mg3CuIn", "space_group": "C2/m", "property": "Bader charges", "method": {"name": "r²SCAN, with Bader's analysis of the density", "program": "our DFT code", "known_error": "In our tests on over 100 crystals, our DFT code's and VASP's mean charges of an element differed by 0.01 e in the median, and by about 0.3 e at most, in perchlorates, where our DFT code's match a calculation with all the electrons."}, "notes": ["Sites are numbered by element in the order of the structure's list, and are given only where an element's atoms differ by 0.05 e or more.", "A Bader charge is not an oxidation state: in a salt it's usually smaller, and in an alloy it also counts how the atoms share the space.", "Our own script averages the atoms' charges, and gives any maximum of the density on a bond between two like atoms of a non-metal or metalloid to those atoms.", "Electrons between the atoms, as in an electride, count as an atom's unless the density has a maximum there."], "structure": {"cell": {"a": 10.241, "b": 4.525, "c": 8.752, "beta": 92.52}, "sites": [["Mg", "4i", 0.0922, 0, 0.3608], ["Mg", "4i", 0.1285, 0, 0.902], ["Mg", "4i", 0.3884, 0, 0.3655], ["Cu", "4i", 0.246, 0, 0.6079], ["In", "4i", 0.4086, 0, 0.8634]], "relaxed_in": "r²SCAN", "starting_structure": "a calculated one from the Alexandria database"}, "values": {"mean_charges_e": {"Mg": 1.41, "Cu": -2.19, "In": -2.05}, "charges_of_unlike_sites_e": {"Mg1": 1.43, "Mg2": 1.44, "Mg3": 1.37}, "mean_basin_volumes_Å3": {"Mg": 8.2, "Cu": 32.5, "In": 44.1}}, "ground_state": {"method": "r²SCAN", "program": "our DFT code", "energy_above_hull_meV_per_atom": 52, "magnetic_order": "none"}, "run_times": {"this_property": ["Our DFT code, r²SCAN single point with Bader charges (10 atoms, 450 k-points): 8 s on 16 vCPUs (AMD EPYC)."]}}